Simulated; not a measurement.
{"formula": "SeO2", "space_group": "P4_2/mbc", "property": "surface energy and band edges", "of": {"face": "(2 0 1)", "termination": "O, with Se at 0.65 Å beneath it as cut"}, "method": {"name": "r²SCAN+rVV10 on a slab, with HSE06 for the band edges that are marked so", "program": "dft", "known_error": "In our tests on ten faces, ionisation energies were on average 0.4 eV off in HSE06 and 0.8 in r²SCAN, and up to 1.1 and 1.7 too low (MgO), and seven faces' affinities 0.3 and 0.4 eV off on average, and up to 0.9 and 1.2; the surface energy is untested."}, "notes": ["The band edges are the crystal's own, and leave out the face's states in the gap.", "Layers, chains or molecules can stay where the learned potential left them, with forces under the limit, so the outer atoms' moves are unsure.", "The cut parts a slightly buckled plane of atoms, and a face that ends in the whole plane can have very different values.", "The cut breaks 3.7 Se–O (1.80 Å) bonds per nm², for the two new faces together.", "The slab is bare and stoichiometric. A learned potential (PET-OMat) chose its cut and starting positions, from which r²SCAN+rVV10 relaxed it, with its middle held. A reconstruction may have been missed.", "The remaining notes are on the crystal's structure and ground state.", "The gap in r²SCAN+rVV10 is typically 20 to 30% too narrow, by our tests."], "caution": "Some of these results are doubtful; see the notes after them.", "structure": {"cell": {"a": 8.283, "c": 5.065}, "sites": [["Se", "8h", 0.1352, 0.207, 0], ["O", "8g", 0.3622, 0.8622, 0.25], ["O", "8h", 0.0586, 0.8278, 0]], "relaxed_in": "r²SCAN+rVV10", "starting_structure": "a measured one from the Crystallography Open Database", "slab": {"atoms": 144, "thickness_A": 19.2, "surface_cell": {"a": 8.28, "b": 13.08, "gamma": 90.0}}}, "values": {"surface_energy_J_per_m2": 0.38, "ionisation_energy_eV": 7.69, "electron_affinity_eV": 3.66, "ionisation_energy_hse06_eV": 8.38, "electron_affinity_hse06_eV": 3.31, "gap_at_face_eV": 3.83, "empty_surface_states_below_conduction_bottom_eV": 0.2, "tensile_surface_stress_averaged_over_directions_N_per_m": 0.6, "outer_atoms_move_out_from_slab_middle_A": {"O": 0.42}}, "ground_state": {"method": "r²SCAN+rVV10", "program": "dft", "energy_above_hull_meV_per_atom": 0, "magnetic_order": "none"}, "notes_on_the_results": {"notes": ["Relaxing forms new Se–O bonds of 1.78 Å in place of severed ones.", "It moves O atoms by up to 1.1 Å, so the values are of a face that has rearranged, and may no longer end as it was cut."]}, "run_times": {"this_property": ["The learned potential PET-OMat, first guess at the structure, which DFT may not use (24 atoms): 12 s on 4 vCPUs (Intel Xeon).", "The learned potential PET-OMat, screening and relaxations of candidate slabs, 4 runs: from 3.4 min (at most 128 atoms, 1 face) to 13 min (at most 128 atoms, 13 faces) on 16 vCPUs (AMD EPYC), summing to 27 min.", "r²SCAN+rVV10 relaxation in a fixed cell, 8 runs (cell with vacuum): from 33 s (48 atoms, 8 k-points, 8 steps) to 2.4 min (144 atoms, 4 k-points, 7 steps) on 16 vCPUs (AMD EPYC), summing to 9.7 min.", "r²SCAN+rVV10 single point, 12 runs (cell with vacuum): from 11 s (48 atoms, 6 k-points) to 88 s (144 atoms, 6 k-points) on 16 vCPUs (AMD EPYC), summing to 5.4 min.", "r²SCAN+rVV10 single point, 3 runs (24 atoms): from 8 s (36 k-points) to 14 s (40 k-points) on 4 vCPUs (AMD EPYC), summing to 35 s.", "r²SCAN+rVV10 single point with band energies, 4 runs (cell with vacuum): from 48 s (72 atoms, 12 k-points, bands at 22 k-points) to 2.8 min (144 atoms, 6 k-points, bands at 14 k-points) on 16 vCPUs (AMD EPYC), summing to 6.0 min.", "r²SCAN+rVV10 single point with band energies, 2 runs (24 atoms, bands at 1 k-point): 8 s (16 k-points) and 9 s (36 k-points) on 4 vCPUs (AMD EPYC).", "HSE06 single point with band energies (24 atoms, 16 k-points, bands at 1 k-point): 21 s on 16 vCPUs (AMD EPYC).", "HSE06 single point (96 atoms, 2 k-points, cell with vacuum): 56 min on 32 vCPUs (AMD EPYC).", "HSE06 single point, 3 runs (48 atoms, 6 k-points, cell with vacuum): 5.5 to 12 min each on 16 vCPUs (AMD EPYC), summing to 28 min.", "Together these used 50 vCPU-hours.", "These runs were for 4 cuts of its faces together."]}}